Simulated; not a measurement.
{"formula": "KLiPtCl6", "space_group": "P312", "property": "band gap", "method": {"name": "HSE06, without phonons or spin–orbit coupling, but for the values that name the coupling", "program": "dft", "known_error": "We have no test on such crystals, and in our tests on nine compounds of Pd, Pt or Ir without moments, none an oxide, fluoride or chloride, HSE06 missed the measured gap by 0.3 eV on average, either way."}, "notes": ["If this gap lies between the filled and the empty d levels of Pt, excitations within that shell can absorb light far below it.", "HSE06's band edges were sought on its k-mesh, at points where the ground state's bands lie at or near their edges, and where its own levels pointed to a narrower gap. So a place that symmetry doesn't fix is usually taken from those bands, and is only rough.", "The change that spin–orbit coupling makes to the gap is from HSE06 made self-consistent with it.", "Coordinates of k are in the reciprocal axes of the conventional cell."], "values": {"band_gap_eV": 3.46, "gap_type": "indirect, but nearly direct", "valence_top_at": "M", "conduction_bottom_at": "near k = (0.67, −0.33, 0.31)", "least_direct_gap_eV": 3.48, "least_direct_gap_at": "near k = (0.67, −0.33, 0.17)", "band_gap_with_spin_orbit_eV": 3.35, "least_direct_gap_with_spin_orbit_eV": 3.37}, "structure": {"cell": {"a": 6.288, "c": 6.82}, "sites": [["K", "1a", 0, 0, 0], ["Li", "1d", "1/3", "2/3", 0.5], ["Pt", "1f", "2/3", "1/3", 0.5], ["Cl", "6l", 0.3736, 0.0224, 0.6976]], "relaxed_in": "r²SCAN+rVV10", "starting_structure": "a calculated one from the Alexandria database"}, "ground_state": {"method": "r²SCAN+rVV10", "program": "dft", "energy_above_hull_meV_per_atom": 60, "band_gap_eV": 2.35, "band_gap_with_spin_orbit_eV": 2.21, "magnetic_order": "none"}, "run_times": {"this_property": ["HSE06 single point with band energies, 2 runs (9 atoms): 18 s (3×3×3 k-mesh, bands at 4 k-points) and 27 s (4×4×4 k-mesh, bands at 5 k-points) on 16 vCPUs.", "HSE06+SOC single point with band energies (9 atoms, 3×3×3 k-mesh, bands at 4 k-points): 3.5 min on 16 vCPUs (Intel Xeon).", "Together these used 69 vCPU-minutes."]}}